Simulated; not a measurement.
{"property": "hyperfine couplings of a paramagnetic defect, as ESR and ENDOR would see them", "host": "wurtzite GaN", "formula": "GaN", "defect": "As on a site of N", "symbol": "As_N", "charge": 1, "spin_S": "1/2", "method": "Every coupling is calculated by DFT, and not measured, in the plane-wave PAW program VASP 6.6.1 (a patched build), with the tensors as in Szász, Hornos, Marsman and Gali (Phys. Rev. B 88, 075202). Each is under its method's name: the screened hybrid HSE06; DD-PBE0, an unscreened hybrid with a share of 1/ε∞ = 0.184 of exact exchange (with ε∞ from r²SCAN in our DFT code); the meta-GGA r²SCAN; or the GGA PBEsol. With less exact exchange a trapped carrier tends to spread further. The cell has 156 sites, on r²SCAN's lattice from our DFT code, with the Γ point alone, a cutoff of 405 eV and the PAW files As_GW, Ga_d_GW and N. The starting structure and the spin came from an earlier search over sites, shapes and spins, in r²SCAN and HSE06 in our DFT code. HSE06 relaxed it at that spin, aiming at forces under 0.05 eV/Å. Each method was then made self-consistent at that one structure and spin, from HSE06's orbitals. To show the one k-point's error, which is probably smaller in the hybrids, PBEsol was also run on a 2×2×2 Monkhorst–Pack mesh. The contact term includes VASP's perturbative term for the core's polarisation at N, which VASP finds with a GGA's potential in every method. It leaves out the frozen core's polarisation at As and Ga. The calculation is scalar-relativistic, with no spin–orbit coupling, and so has no g shift and no orbital term. It has no vibrations either. Nuclear spins, moments and abundances are from EasySpin's table, after Stone (IAEA INDC(NDS)-0658 and 0650).", "lab_check": "For nuclei other than transition-metal guests' own, the method passed its check against 73 measured couplings of 45 centres: HSE06's median error in a coupling's size was 7%, with 65 within 30%. DD-PBE0's was 7%, r²SCAN's 10% and PBEsol's 19%. HSE06's median error in 16 measured quadrupole couplings' sizes was 8%, and 58 of 71 centres had the point group of their source's model. Signs weren't checked, and many of the measured values were read from abstracts or from others' tables. Another 8 measured centres have no finished calculation.", "known_error": "In tests in HSE06 on a few centres, the largest coupling of the atom with the most spin changed by up to 7% in a cell twice as large (5 centres, in SiC, AlN, Si₃N₄ and HfO₂), by up to 3% with a higher cutoff and finer grids (9 centres), and by under 1% when relaxed further (10). In the first two of those tests, weaker couplings changed by up to 11% and 6%. All of those were at the Γ point. For five more centres in smaller cells of InGaZnO₄, In₂O₃ and ZnO, three of them at a mean-value point, the higher cutoff and finer grids changed none by over 4%. In narrower gaps the spin reaches further, and the errors are larger: for Se⁺ in Si, in PBEsol, 512 sites on a mesh changed the nearest Si's coupling by about 20%, and a weaker one by over a factor of two. Each PAW file was tested on a few small radicals or free ions, against all-electron X2C in PySCF in the same functional, with the coupling's operator by our own code. Each isotope below has VASP's error in a for the worst test with s-like spin, and for the worst with pure p or d spin, whose a comes from polarisation alone, where there was such a test. Those errors are percentages of the all-electron HSE06 value, and a positive one lies on the side away from zero. With p or d spin, much of r²SCAN's and PBEsol's difference from HSE06 in a is this error in the core's treatment, so b and the atoms' spins compare the functionals more fairly. The field gradients weren't tested in that way. Quadrupole couplings of B, Zn, Ga, Ge and In may be somewhat off. Searching 61 defects again, with three times the random moves, found a lower state at 7 of their 183 stable charges (4%).", "definitions": "Couplings are for H = S·A·I, with the state's whole spin S, and include the sign of the isotope's magnetic moment. The isotropic part a is the contact term. The axial part b is half of the dipolar principal value of largest size, so an axial tensor has a + 2b along its axis and a − b across it. At g = 2, 28.0 MHz splits a line by 1 mT. Vzz is the electric field gradient's principal value of largest size, and η is |Vxx − Vyy|/|Vzz|. In the methods other than HSE06, b and Vzz are from the principal values whose axes lie nearest to HSE06's. An atom's spin is the net spin, in electrons, of all the space that is nearer to it than to any other atom, so a vacancy's is shared among its neighbours. The parts by angular momentum are those within its PAW sphere, which misses much of a diffuse orbital and can take in some of a neighbour's. Places are in Å from the defect's middle. They and the axes are in the Cartesian frame of the primitive cell below. A small v is a vacancy.", "structure_in_HSE06": {"in_words": "One As lies on a 4-fold site of N, with 4 Ga at 2.28 to 2.36 Å.", "atoms_as_element_x_y_z_spin": ["As 0.00 0.00 0.00 0.40", "Ga 0.04 -2.13 0.82 0.00", "Ga 0.01 0.01 -2.29 0.00", "Ga -1.83 1.14 0.83 0.03", "Ga 1.89 1.13 0.85 0.07"]}, "spin_on_all_atoms_by_element": {"HSE06": {"As": 0.4, "Ga": 0.11, "N": 0.49}, "DD-PBE0": {"As": 0.37, "Ga": 0.11, "N": 0.52}, "r²SCAN": {"As": 0.32, "Ga": 0.08, "N": 0.59}, "PBEsol": {"As": 0.27, "Ga": 0.11, "N": 0.62}, "PBEsol on the mesh": {"As": 0.3, "Ga": 0.12, "N": 0.58}}, "isotopes": {"⁷⁵As": {"I": "3/2", "γ/2π_MHz/T": 7.315, "Q_barn": 0.314, "natural_abundance_percent": 100.0, "tests_on_radicals": {"with s-like spin": {"all_electron_a_in_HSE06_MHz": 1127, "VASP's_error_percent": {"HSE06": 2, "r²SCAN": -3, "PBEsol": 3}}, "with pure p spin": {"all_electron_a_in_HSE06_MHz": -25.0, "VASP's_error_percent": {"HSE06": 43, "r²SCAN": 218, "PBEsol": -30}}, "VASP's_error_in_b_in_HSE06_percent": 1}}, "⁶⁹Ga": {"I": "3/2", "γ/2π_MHz/T": 10.248, "Q_barn": 0.171, "natural_abundance_percent": 60.108, "tests_on_radicals": {"with s-like spin": {"all_electron_a_in_HSE06_MHz": 1783, "VASP's_error_percent": {"HSE06": -1, "r²SCAN": -3, "PBEsol": 0}}, "with pure p spin": {"all_electron_a_in_HSE06_MHz": -310, "VASP's_error_percent": {"HSE06": 22, "r²SCAN": 31, "PBEsol": 5}}, "VASP's_error_in_b_in_HSE06_percent": -2}}, "¹⁴N": {"I": "1", "γ/2π_MHz/T": 3.078, "Q_barn": 0.02044, "natural_abundance_percent": 99.632, "tests_on_radicals": {"with s-like spin": {"all_electron_a_in_HSE06_MHz": 127, "VASP's_error_percent": {"HSE06": 2, "r²SCAN": 13, "PBEsol": 5}}, "with pure p spin": {"all_electron_a_in_HSE06_MHz": 26.2, "VASP's_error_percent": {"HSE06": 6, "r²SCAN": 67, "PBEsol": 22}}, "VASP's_error_in_b_in_HSE06_percent": 3}}}, "about_the_shells": "No symmetry was imposed on the runs. The approximate point group has those of the crystal's operations that keep the nearby atoms within 0.07 Å (0.2 Å in a flexible network, if its bonds match), and the main spins and their couplings within 15%, in HSE06 or on a mesh if one was run. Spins and tensors are averaged over it, since the supercell and its k-point often have less symmetry than the defect. Where they split like nuclei by more than that, the group found is too low. A shell is the nuclei of one element that lie about as far from the defect's middle and whose principal values match within about 5% of the largest, by symmetry or by chance. Its values are their mean, and its place, neighbours and axis are those of one of them. Only the defect's own atoms, those with the most spin and the most strongly coupled are given, and none that lies nearly as close to the defect's image in the next cell. The values are for one frozen structure, whose spin can be gathered on fewer atoms than ESR finds. A real centre that hops or tunnels between like distortions shows their average, and one on another of the host's sites may differ.", "approximate_point_group": "C1", "shells": [{"nucleus": "⁷⁵As", "count": 1, "role": "the defect's own and the one with the most spin in HSE06", "place_Å": "0.00 0.00 0.00", "neighbours": "4 Ga at 2.28 to 2.36 Å", "spin_on_each_atom": {"HSE06": 0.397, "DD-PBE0": 0.374, "r²SCAN": 0.322, "PBEsol": 0.272, "PBEsol on the mesh": 0.297}, "spin_in_its_sphere_in_HSE06": {"s": 0.003, "p": 0.247, "d": 0.002}, "isotropic_a_MHz": {"HSE06": -35.5, "DD-PBE0": -41.2}, "axial_b_MHz": {"HSE06": 169, "DD-PBE0": 159, "r²SCAN": 138, "PBEsol": 115, "PBEsol on the mesh": 123}, "principal_values_in_HSE06_MHz": [302, -206, -203], "axis_of_b_in_HSE06": "0.95 0.30 0.04", "quadrupole_coupling_eQVzz/h_MHz": {"HSE06": 240, "DD-PBE0": 225, "r²SCAN": 188, "PBEsol": 159, "PBEsol on the mesh": 172}, "η_in_HSE06": 0.04}, {"nucleus": "⁶⁹Ga", "count": 1, "place_Å": "1.89 1.13 0.85", "from_the_nearest_atom_with_the_most_spin_Å": 2.36, "neighbours": "3 N at 1.90 to 1.91 Å and 1 As at 2.36 Å", "spin_on_each_atom": {"HSE06": 0.074, "DD-PBE0": 0.07, "r²SCAN": 0.057, "PBEsol": 0.053, "PBEsol on the mesh": 0.058}, "spin_in_its_sphere_in_HSE06": {"s": -0.004, "p": 0.041, "d": 0.02}, "isotropic_a_MHz": {"HSE06": -108, "DD-PBE0": -97.0, "r²SCAN": -90.1, "PBEsol": -34.3, "PBEsol on the mesh": -40.4}, "axial_b_MHz": {"HSE06": 35.2, "DD-PBE0": 33.3, "r²SCAN": 27.7, "PBEsol": 24.0, "PBEsol on the mesh": 26.3}, "principal_values_in_HSE06_MHz": [-144, -143, -38.0], "axis_of_b_in_HSE06": "0.83 0.46 0.32", "quadrupole_coupling_eQVzz/h_MHz": {"HSE06": 49.3, "DD-PBE0": 47.3, "r²SCAN": 41.8, "PBEsol": 38.7, "PBEsol on the mesh": 40.6}, "η_in_HSE06": 0.14}, {"nucleus": "⁶⁹Ga", "count": 1, "place_Å": "-1.83 1.14 0.83", "from_the_nearest_atom_with_the_most_spin_Å": 2.31, "neighbours": "3 N at 1.91 to 1.93 Å and 1 As at 2.31 Å", "spin_on_each_atom": {"HSE06": 0.03, "DD-PBE0": 0.029, "r²SCAN": 0.023, "PBEsol": 0.024, "PBEsol on the mesh": 0.027}, "spin_in_its_sphere_in_HSE06": {"s": -0.003, "p": 0.015, "d": 0.011}, "isotropic_a_MHz": {"HSE06": -65.7, "DD-PBE0": -60.4, "r²SCAN": -58.0, "PBEsol": -29.4, "PBEsol on the mesh": -32.8}, "axial_b_MHz": {"HSE06": 15.0, "DD-PBE0": 14.1, "r²SCAN": 11.7, "PBEsol": 10.2, "PBEsol on the mesh": 12.0}, "principal_values_in_HSE06_MHz": [-81.3, -79.9, -35.8], "axis_of_b_in_HSE06": "0.84 -0.45 -0.31", "quadrupole_coupling_eQVzz/h_MHz": {"HSE06": 28.8, "DD-PBE0": 27.5, "r²SCAN": 24.1, "PBEsol": 22.4, "PBEsol on the mesh": 24.0}, "η_in_HSE06": 0.39}, {"nucleus": "⁶⁹Ga", "count": 1, "place_Å": "0.04 -2.13 0.82", "from_the_nearest_atom_with_the_most_spin_Å": 2.28, "neighbours": "3 N at 1.92 to 1.93 Å and 1 As at 2.28 Å", "spin_on_each_atom": {"HSE06": 0.004, "DD-PBE0": 0.005, "r²SCAN": 0.003, "PBEsol": 0.006, "PBEsol on the mesh": 0.006}, "spin_in_its_sphere_in_HSE06": {"s": -0.003, "p": -0.003, "d": 0.005}, "isotropic_a_MHz": {"HSE06": -53.4, "DD-PBE0": -49.9, "r²SCAN": -47.5, "PBEsol": -32.5, "PBEsol on the mesh": -34.0}, "axial_b_MHz": {"HSE06": 1.48, "DD-PBE0": 1.55, "r²SCAN": 1.41, "PBEsol": 1.72, "PBEsol on the mesh": 1.58}, "principal_values_in_HSE06_MHz": [-55.7, -53.9, -50.4], "axis_of_b_in_HSE06": "0.05 1.00 -0.03", "quadrupole_coupling_eQVzz/h_MHz": {"HSE06": 16.2, "DD-PBE0": 15.5, "r²SCAN": 13.4, "PBEsol": 12.7, "PBEsol on the mesh": 13.3}, "η_in_HSE06": 0.35}, {"nucleus": "⁶⁹Ga", "count": 1, "place_Å": "0.01 0.01 -2.29", "from_the_nearest_atom_with_the_most_spin_Å": 2.29, "neighbours": "3 N at 1.92 to 1.93 Å and 1 As at 2.29 Å", "spin_on_each_atom": {"HSE06": -0.002, "DD-PBE0": -0.001, "r²SCAN": -0.002, "PBEsol": 0.002, "PBEsol on the mesh": 0.002}, "spin_in_its_sphere_in_HSE06": {"s": -0.003, "p": -0.006, "d": 0.004}, "isotropic_a_MHz": {"HSE06": -48.3, "DD-PBE0": -45.3, "r²SCAN": -41.8, "PBEsol": -30.9, "PBEsol on the mesh": -32.2}, "axial_b_MHz": {"HSE06": -1.74, "DD-PBE0": -1.69, "r²SCAN": -2.03, "PBEsol": -1.62, "PBEsol on the mesh": -1.41}, "principal_values_in_HSE06_MHz": [-51.7, -47.2, -45.8], "axis_of_b_in_HSE06": "0.08 0.20 0.98", "quadrupole_coupling_eQVzz/h_MHz": {"HSE06": 18.6, "DD-PBE0": 17.9, "r²SCAN": 15.9, "PBEsol": 14.9, "PBEsol on the mesh": 15.8}, "η_in_HSE06": 0.08}, {"nucleus": "⁶⁹Ga", "count": 1, "place_Å": "0.00 0.01 3.27", "from_the_nearest_atom_with_the_most_spin_Å": 3.27, "neighbours": "4 N at 1.96 to 1.97 Å", "spin_on_each_atom": {"HSE06": -0.001, "DD-PBE0": -0.001, "r²SCAN": -0.001, "PBEsol": 0.0, "PBEsol on the mesh": 0.001}, "spin_in_its_sphere_in_HSE06": {"s": -0.001, "p": 0.001, "d": 0.001}, "isotropic_a_MHz": {"HSE06": -18.3, "DD-PBE0": -18.0, "r²SCAN": -18.2, "PBEsol": -13.6, "PBEsol on the mesh": -12.1}, "axial_b_MHz": {"HSE06": 1.13, "DD-PBE0": 1.23, "r²SCAN": 1.24, "PBEsol": 1.41, "PBEsol on the mesh": 1.46}, "principal_values_in_HSE06_MHz": [-19.7, -19.1, -16.0], "axis_of_b_in_HSE06": "0.96 0.28 -0.01", "quadrupole_coupling_eQVzz/h_MHz": {"HSE06": -3.77, "DD-PBE0": -3.76, "r²SCAN": -3.73, "PBEsol": -3.54, "PBEsol on the mesh": -3.57}, "η_in_HSE06": 0.96}, {"nucleus": "¹⁴N", "count": 1, "place_Å": "3.23 0.02 0.06", "from_the_nearest_atom_with_the_most_spin_Å": 3.23, "neighbours": "4 Ga at 1.91 to 1.97 Å", "spin_on_each_atom": {"HSE06": 0.1, "DD-PBE0": 0.098, "r²SCAN": 0.092, "PBEsol": 0.082, "PBEsol on the mesh": 0.089}, "spin_in_its_sphere_in_HSE06": {"s": 0.004, "p": 0.073}, "isotropic_a_MHz": {"HSE06": 8.41, "DD-PBE0": 7.49, "r²SCAN": 9.61, "PBEsol": 5.16, "PBEsol on the mesh": 5.9}, "core's_part_of_a_in_HSE06_MHz": -5.44, "axial_b_MHz": {"HSE06": 5.37, "DD-PBE0": 5.25, "r²SCAN": 4.96, "PBEsol": 4.24, "PBEsol on the mesh": 4.54}, "principal_values_in_HSE06_MHz": [19.1, 3.06, 3.01], "axis_of_b_in_HSE06": "1.00 0.02 -0.01", "quadrupole_coupling_eQVzz/h_MHz": {"HSE06": -0.49, "DD-PBE0": -0.47, "r²SCAN": -0.4, "PBEsol": -0.35, "PBEsol on the mesh": -0.38}, "η_in_HSE06": 0.3}, {"nucleus": "¹⁴N", "count": 1, "place_Å": "-3.20 0.03 0.05", "from_the_nearest_atom_with_the_most_spin_Å": 3.2, "neighbours": "4 Ga at 1.93 to 1.97 Å", "spin_on_each_atom": {"HSE06": 0.091, "DD-PBE0": 0.09, "r²SCAN": 0.087, "PBEsol": 0.077, "PBEsol on the mesh": 0.084}, "spin_in_its_sphere_in_HSE06": {"s": 0.004, "p": 0.065}, "isotropic_a_MHz": {"HSE06": 8.92, "DD-PBE0": 8.04, "r²SCAN": 9.84, "PBEsol": 5.68, "PBEsol on the mesh": 5.99}, "core's_part_of_a_in_HSE06_MHz": -4.85, "axial_b_MHz": {"HSE06": 4.78, "DD-PBE0": 4.71, "r²SCAN": 4.58, "PBEsol": 3.92, "PBEsol on the mesh": 4.22}, "principal_values_in_HSE06_MHz": [18.5, 4.16, 4.14], "axis_of_b_in_HSE06": "1.00 0.07 0.05", "quadrupole_coupling_eQVzz/h_MHz": {"HSE06": -0.38, "DD-PBE0": -0.37, "r²SCAN": -0.34, "PBEsol": -0.3, "PBEsol on the mesh": -0.31}, "η_in_HSE06": 0.99}], "agreement_between_methods": {"about": "Each is against HSE06. The overlap is 1 − Σ|s − s′|/Σ(|s| + |s′|) over all atoms, and is 1 where their spins are the same. The counts and the mean are over the shells above that have a principal value of 5 MHz or more in HSE06, and the mean is of the changes' sizes, in the principal value whose axis lies nearest to that of HSE06's largest.", "DD-PBE0": {"overlap_of_the_atoms'_spins": 0.97, "shells_with_the_same_sign_of_a": "8 of 8", "same_strongest_shell": true, "mean_change_in_the_largest_principal_value_percent": 6}, "r²SCAN": {"overlap_of_the_atoms'_spins": 0.89, "shells_with_the_same_sign_of_a": "8 of 8", "same_strongest_shell": true, "mean_change_in_the_largest_principal_value_percent": 8}, "PBEsol": {"overlap_of_the_atoms'_spins": 0.81, "shells_with_the_same_sign_of_a": "7 of 8", "same_strongest_shell": true, "mean_change_in_the_largest_principal_value_percent": 35}}, "host_crystal": {"space_group": "P6_3mc", "primitive_cell_Å": ["3.1839 0.0000 0.0000", "-1.5920 2.7574 0.0000", "0.0000 0.0000 5.1846"], "supercell_matrix": [[3, -1, 1], [-2, -3, 2], [1, -2, -2]], "nearest_image_Å": 12.6}, "run_times": ["a rough start in PBEsol or PBEsol+U, an HSE06 relaxation, and the couplings in HSE06 and then in the three other methods, and in PBEsol on a mesh, in VASP (156 atoms): 5,797 s on 32 vCPUs (AMD EPYC)."]}